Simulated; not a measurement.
{"formula": "CsRb2PtO4", "space_group": "Immm", "property": "magnetocrystalline anisotropy and orbital moments", "method": {"name": "r²SCAN with spin–orbit coupling, in the projected form, by second variation, and then self-consistently, without the spins' canting", "program": "dft", "known_error": "Our tests hardly cover such a crystal, and so don't give its error. r²SCAN has no unique form for spins that can tilt. On 60 random magnets with small cells, in the DFT code but with older PAW data and coarser k-meshes, the spin–orbit part in its multicollinear form, which we trust less, differed from the projected form's by a median of 21%, and had the other sign for 6."}, "notes": ["With 4d and 5d ions we have set three insulators against measurements, whose sizes are uncertain by a factor of two or three. For SrRu₂O₆ and NaOsO₃ r²SCAN gave the measured easy axis, but a smaller size, by up to about five times, or fifteen with canting left out. For (NH₄)₂ReF₆, with rubidium standing in for its ammonium, it gave about twice the size that a powder's susceptibility suggests, and the other sign.", "The anisotropy is for 0 K, and includes the dipolar energy. We haven't tested the orbital moments against measurements.", "The remaining notes are on the crystal's structure and ground state.", "With spin–orbit coupling a gap in r²SCAN is usually too narrow, so it needn't be nearer the real one than the gap without.", "The magnetic orders were compared without spin–orbit coupling, which is strong on Pt, and can change which is lowest.", "r²SCAN can choose the wrong magnetic order, or give one to a crystal that really has none."], "caution": "Some of these results are doubtful; see the notes after them.", "values": {"anisotropy_constant_MJ_per_m3": 16.8, "anisotropy_energy_meV_per_magnetic_atom": 18, "easy_axis": "a", "hard_axis": "b", "direction_is_clear_of_the_known_error": null, "orbital_moments_μB": {"spins along a": {"Pt": -0.004, "O": 0.029}, "spins along c": {"Pt": 0.174, "O": 0.001}}}, "structure": {"cell": {"a": 4.206, "b": 6.573, "c": 12.469}, "sites": [["Cs", "2a", 0, 0, 0], ["Rb", "4j", 0.5, 0, 0.2734], ["Pt", "2c", 0.5, 0.5, 0], ["O", "8l", 0, 0.2023, 0.3925]], "relaxed_in": "r²SCAN", "starting_structure": "a calculated one from the Alexandria database"}, "ground_state": {"method": "r²SCAN", "program": "dft", "energy_above_hull_meV_per_atom": 0, "magnetic_order": "antiferromagnetic"}, "notes_on_the_results": {"notes": ["In the calculated order, spins are opposed in all of the Pt–Pt pairs at 4.21 Å. The real crystal's pattern can be another.", "These values may be far off, even in sign, since it is an insulator whose Pt has 4 of one spin's d orbitals, and 1 of the other's, over 80% full.", "Spin–orbit coupling is added to the collinear state by second variation, and then self-consistently. In r²SCAN the spin moments within atomic spheres are Pt ±0.86, O ±0.39 μB. The magnetic atoms are taken to be those of Pt. Without spin–orbit coupling, and on a rough k-mesh, the gap is about 1.0 eV. With the coupling, the narrowest in the self-consistent runs is 0.90 eV.", "The easiest direction comes out as a. Spins along c cost 18.12 meV per magnetic atom more, and along b, the hardest, 18.78. The barrier between the first two is K = 16.85 MJ/m³. The order has less symmetry than the crystal, and this is for the domain whose spins are reversed by the shortest step along [1 1 −1] and kept by that along [111].", "In meV per magnetic atom, the energy along c less that along a is made of +17.88 from spin–orbit coupling in second variation, +0.27 from making it self-consistent and −0.03 from the dipolar fields between the atoms (without a sample's shape). Half the change in each element's spin–orbit energy is Cs +0.03, Rb −0.19, Pt +19.56, O +0.66. That splits what two elements cause together equally between them, and would add up to the first part if second order were exact.", "Orbital moments are means over a site's atoms, projected on orthogonalised (Löwdin) atomic orbitals, in second variation, and positive where parallel to the atom's spin.", "The dipolar part is summed over the spin density of the run without spin–orbit coupling. It leaves out each atom's field on itself, taking an atom to be all the points that lie nearest to it.", "In its projected form, r²SCAN sees the spin density only along the direction that is being tested, so a tilt of the spins away from that direction has no exchange field. Symmetry lets the spins cant when they lie along some of these directions. The projected form leaves out the energy of that canting, which can exceed the whole anisotropy, and reverse its sign. Second variation in the multicollinear form, which includes canting but can also give an ion a false anisotropy, above all one of spin ½, would make the whole energy along c less that along a +17.16 meV per magnetic atom, in place of +18.12.", "The finest k-mesh has 240 points, with a smearing of 0.05 eV. The directions are compared by their free energies at that smearing. The PAW data and the cutoff, of 627 eV, are the defaults of the DFT code.", "The remaining notes are on the crystal's structure and ground state.", "Without a U, the gap in r²SCAN of a compound with moments on an open d shell can be several times too narrow."]}, "run_times": {"this_property": ["r²SCAN single point (16 atoms, 30 k-points, spin-polarised): 9 s on 16 vCPUs (Intel Xeon).", "NumPy and SciPy, dipolar sum over the spin density: 5 s on 16 vCPUs (Intel Xeon).", "r²SCAN single point with force-theorem magnetic anisotropy, continued from the converged state, 2 runs (16 atoms, 30 k-points, spin-polarised): 24 s and 70 s (240-point k-mesh for the non-self-consistent bands) on 16 vCPUs (Intel Xeon).", "r²SCAN+SOC single point, 4 runs (16 atoms, 240 k-points, non-collinear): 1.9 to 2.0 min each on 16 vCPUs (Intel Xeon), summing to 8.0 min.", "r²SCAN single point with force-theorem magnetic anisotropy (16 atoms, 30 k-points, 240-point k-mesh for the non-self-consistent bands, spin-polarised): 93 s on 16 vCPUs (Intel Xeon).", "Together these used 3.0 vCPU-hours."]}}